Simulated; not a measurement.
{"formula": "SrAgSb", "space_group": "P6_3/mmc", "property": "electronic permittivity and Born charges", "method": {"name": "HSE06 perturbation theory, with the ions held, on the structure from r²SCAN+rVV10", "program": "dft", "known_error": "In our tests of HSE06 on 19 crystals without moments, the electronic permittivity was typically 2% from the measured one, and at worst 35% too low."}, "notes": ["The indices and the reflectance, at normal incidence, hold well below the gap and above the vibrations, and the polarisability is by Clausius and Mossotti's relation. A single permittivity is a mean over directions, and the single index and the reflectance follow from the mean electronic permittivity. The principal indices are listed lowest first, and the birefringence is their spread.", "Tensors have x along a and y in the plane of a and b, and a Born tensor is that of the atom at its site's listed position, with a row for each direction of the field.", "The structure's stability wasn't tested in HSE06.", "The remaining notes are on the crystal's structure and ground state.", "With spin–orbit coupling a gap in r²SCAN+rVV10 is usually too narrow, so it needn't be nearer the real one than the gap without."], "caution": "Some of these results are doubtful; see the notes after them.", "values": {"electronic_permittivity": 11.9, "refractive_index": 3.45, "principal_refractive_indices": [3.093, 3.614, 3.614], "birefringence": 0.521, "reflectance_below_the_gap": 0.303, "electronic_polarisability_Å3_per_formula_unit": 15.7, "electronic_permittivity_tensor": [[13.1, 0, 0], [0, 13.1, 0], [0, 0, 9.57]], "born_charges_e": [{"site": "Sr", "mean": 2.46, "tensor": [[2.35, 0, 0], [0, 2.35, 0], [0, 0, 2.68]]}, {"site": "Ag", "mean": 0.69, "tensor": [[0.89, 0, 0], [0, 0.89, 0], [0, 0, 0.3]]}, {"site": "Sb", "mean": -3.15, "tensor": [[-3.24, 0, 0], [0, -3.24, 0], [0, 0, -2.98]]}]}, "structure": {"cell": {"a": 4.762, "c": 8.556}, "sites": [["Sr", "2a", 0, 0, 0], ["Ag", "2c", "1/3", "2/3", 0.25], ["Sb", "2d", "1/3", "2/3", 0.75]], "relaxed_in": "r²SCAN+rVV10", "starting_structure": "a calculated one from the Open Quantum Materials Database"}, "ground_state": {"method": "r²SCAN+rVV10", "program": "dft", "energy_above_hull_meV_per_atom": 0, "magnetic_order": "none"}, "notes_on_the_results": {"notes": ["Where the gap without exact exchange is narrow or closed, as it is here, HSE06's electronic permittivity can be far off.", "Spin–orbit coupling closes the gap in r²SCAN+rVV10, so these values, which leave it out, may be far off.", "The remaining notes are on the crystal's structure and ground state.", "Learned potentials relaxed some other structures of this formula and put them higher, and DFT didn't calculate them, so one may still be lower.", "In r²SCAN+rVV10, a gap as narrow as this crystal's is often half the real one, or less."]}, "run_times": {"this_property": ["HSE06 single point (6 atoms, 75 k-points): 13 s on 16 vCPUs (AMD EPYC).", "HSE06 DFPT permittivity and Born charges with their ground state (6 atoms, 75 k-points, 1,536-point k-mesh for the field's response in a reduced basis, 7,840-point k-mesh for the sum of the electric susceptibility, 18-point k-mesh for the exact exchange in that response): 7.7 min on 32 vCPUs (AMD EPYC).", "Together these used 4.2 vCPU-hours."]}}